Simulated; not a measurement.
{"material": "amorphous W₅₇Cu₄₃", "nominal_atomic_percent": {"Cu": 43.0, "W": 57.0}, "how_its_cells_were_made": "The learned potential PET-MAD-S 1.6 cooled 6 melts of about 100 atoms (starting temperature 2400 to 2600 K) at 19 to 58 K/ps, with its pressure corrected to DFT's, to 45% of their starting temperature, and then to 300 K in a few ps. VASP, in r²SCAN at one k-point, without spin, then relaxed each glass's atoms and volume at 0 K. So fast a quench leaves more disorder than a real glass has, and the composition may really crystallise or unmix.", "caution": "Some of these results are doubtful; see the notes after them.", "cell": "Number 6 of 6. One cell's values scatter about the glass's.", "atoms_in_the_cell": {"Cu": 44, "W": 58}, "structure": {"method": "A learned potential's quench, relaxed in r²SCAN by VASP.", "cubic_cell_side_angstrom": 11.369, "positions_angstrom": {"Cu": [[7.81, 6.19, 6.23], [9.39, 2.6, 2.29], [0.54, 1.2, 4.58], [7.76, 7.53, 10.27], [6.35, 10.47, 7.29], [7.85, 0.89, 2.46], [9.17, 0.02, 0.4], [8.76, 6.23, 8.43], [5.82, 11.08, 2.53], [8.15, 5.26, 10.69], [4.85, 1.06, 6.54], [5.54, 6.08, 6.61], [3.47, 5.35, 7.52], [4.88, 3.15, 5.08], [9.66, 8.63, 8.96], [2.01, 9.66, 8.28], [4.57, 9.73, 1.06], [3.88, 10.15, 6.89], [6.99, 3.01, 3.7], [3.09, 0.55, 4.89], [6.99, 3.98, 5.93], [6.59, 8.25, 5.73], [9.12, 3.09, 6.62], [10.48, 0.41, 2.58], [1.53, 0.37, 6.78], [11.24, 9.75, 7.27], [1.93, 9.75, 5.42], [6.85, 0.42, 0.2], [0.68, 8.63, 10.08], [9.07, 8.32, 6.63], [4.32, 8.09, 5.09], [4.4, 1.63, 3.17], [3.67, 9.78, 3.36], [7.09, 8.25, 8.12], [7.37, 1.45, 6.79], [10.51, 0.8, 6.92], [2.9, 0.26, 1.8], [4.35, 7.94, 10.89], [6.29, 1.06, 4.63], [1.31, 10.74, 3.3], [2.24, 9.07, 1.56], [5.26, 10.33, 4.96], [8.86, 10.59, 7.33], [6.05, 2.22, 1.58]], "W": [[5.46, 5.83, 9.45], [1.07, 4.81, 8.28], [4.88, 4.42, 2.55], [7.8, 10.4, 4.95], [9.83, 8.88, 0.09], [2.01, 7.59, 3.77], [8.77, 6.95, 1.54], [11.36, 7.09, 7.88], [3.31, 3.59, 9.6], [7.95, 10.4, 9.68], [3.38, 2.92, 1.13], [3.76, 5.55, 4.76], [7.53, 4.43, 1.68], [9.13, 1.31, 4.69], [8.87, 7.63, 4.2], [9.06, 1.46, 8.97], [0.23, 3.0, 6.39], [2.42, 3.07, 4.1], [6.17, 6.47, 0.8], [6.5, 6.08, 3.83], [8.76, 4.79, 3.99], [3.3, 0.79, 8.62], [10.34, 4.62, 1.11], [4.09, 7.16, 2.36], [0.51, 10.71, 0.64], [0.76, 2.09, 8.73], [10.99, 6.24, 3.31], [5.27, 10.13, 9.75], [5.99, 1.25, 9.06], [0.88, 2.26, 1.96], [6.33, 8.5, 2.94], [2.76, 10.18, 10.63], [7.06, 9.28, 0.57], [11.09, 3.63, 3.93], [1.01, 6.94, 0.89], [8.17, 2.65, 11.13], [11.36, 7.97, 5.39], [11.09, 8.84, 2.61], [1.18, 4.2, 11.02], [7.54, 3.78, 8.59], [4.46, 7.95, 8.18], [5.74, 3.73, 10.92], [10.19, 5.5, 6.16], [3.6, 5.53, 0.24], [2.79, 2.9, 6.76], [10.69, 1.98, 11.24], [10.09, 3.98, 9.37], [2.43, 6.68, 9.56], [4.5, 0.92, 11.23], [1.9, 1.39, 10.92], [2.36, 7.55, 6.78], [5.19, 3.41, 7.78], [8.67, 9.83, 2.6], [11.01, 11.07, 9.57], [1.35, 5.43, 5.52], [10.39, 10.37, 4.85], [10.67, 6.37, 10.4], [1.87, 5.03, 2.48]]}}, "density": {"method": "The volume that VASP's r²SCAN gave after the learned potential's quench.", "known_error": "Against 31 measured amorphous metals it was 3% high on average, and its root-mean-square error in a change was 9%.", "g_per_cm3": 15.2}, "resistivity": {"method": "Calculated by the Kubo–Greenwood formula, in r²SCAN without spin, by our plane-wave PAW DFT code, at 500 eV on a shifted 3×3×3 mesh. The formula's delta function is broadened to a half-width of 0.1 eV at 1/e of its height. The conductivity is averaged over the axes. The structure is VASP's relaxed one, with no thermal motion, so the temperature enters only by the Fermi function. Spin–orbit coupling, localisation beyond the cell, and a real sample's impurities, voids and surfaces are left out.", "known_error": "It narrowly missed our bar on 93 measured amorphous metals with under 40% of Mn, Fe and Co. It was about 10% low on average, and the root-mean-square error of the logarithm was 26% (32% among films), against 53% for one constant. By a split made afterwards, the 71 that are based on transition metals give 21% against 28%, with 83% of clearly different pairs in the right order, where our bar is 85%. All ten that measure over 300 µΩ cm came out at 0.4 to 0.7 of that. Only one of the 93 held nitrogen, and none was a boride or phosphide of an early transition metal.", "cautions": ["Some of these results are doubtful; see the notes after them."], "at_300_k_microohm_cm": 148.0, "at_other_broadenings_microohm_cm": {"0.05 eV": 155.0, "0.2 eV": 141.0, "0.4 eV": 138.0}, "notes_on_the_results": {"cautions": ["In this cell, the program found no broadening at which the conductivity is level at 300 K.", "Among the checked alloys that were calculated at 100 to 200 µΩ cm, one constant did as well as this method (22%), so a small difference from another such alloy may not be real."]}}, "density_of_states": {"method": "Our sums over the same levels, in r²SCAN without spin, by our plane-wave PAW DFT code, each broadened by exp(−x²/s²) with s = 0.15 eV, and counting both spins.", "known_error": "It wasn't checked against measurements. A measured Sommerfeld coefficient is larger than the bare one, by the electrons' coupling to vibrations and spins.", "at_the_fermi_level_per_ev_and_atom": 0.55}, "notes_on_the_results": {"caution": ["Some or all of this alloy's cells have partly unmixed, into domains about as wide as a cell. So the values can depend on the cell's size, and needn't be a uniform glass's."]}, "run_times": ["r²SCAN ground state and Kubo–Greenwood sums in our DFT code (102 atoms): 316 s on 16 vCPUs (AMD EPYC)."]}